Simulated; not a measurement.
{"formula": "Ba2YCu2InO7", "space_group": "P4/mmm", "property": "relaxed structure and formation energy", "method": {"name": "r²SCAN", "program": "dft", "known_error": "On oxides and halides in our tests, it missed measured formation enthalpies by 0.07 eV per atom and volumes by 1% on average. Its competing phases and elements may have used one too. Put on one zero, their energies agreed within 0.13 meV per atom in nine of ten, but about one magnetic run in fifty ended in another state."}, "notes": ["A learned potential took the relaxation's first steps, and DFT finished it. No distortion of lower symmetry was looked for, except any that an order of spins or orbitals brings, so the crystal may be unstable against one.", "The hull is built from a list of measured and predicted phases of these elements, in the same method. Most of those were relaxed by a learned potential and then loosely by DFT, which in a few left the potential's cell as it was.", "In our tests the cohesive energies of 22 transition metals missed by 0.4 eV per atom on average, and a compound carries its elements' errors in proportion.", "A label such as O1 counts that element's sites, in the structure's order.", "Our list of phases has no other structure of this formula, so none was compared.", "r²SCAN binds monovalent Cu in oxides too weakly against divalent Cu and the metal, by about 0.1 eV for each Cu atom in our test against measurement. So it makes Cu₂O unstable against CuO and Cu, though the real one is stable.", "Its gap is called direct or indirect in the zone of the magnetic cell, which is twice as large as the crystal's primitive cell and folds its bands.", "r²SCAN can choose the wrong magnetic order, or give one to a crystal that really has none."], "caution": "Some of these results are doubtful; see the notes after them.", "structure": {"cell": {"a": 3.813, "c": 12.668}, "sites": [["Ba", "2g", 0, 0, 0.2931], ["Y", "1a", 0, 0, 0], ["Cu", "2h", 0.5, 0.5, 0.1255], ["In", "1d", 0.5, 0.5, 0.5], ["O", "1b", 0, 0, 0.5], ["O", "2h", 0.5, 0.5, 0.3414], ["O", "4i", 0, 0.5, 0.1133]], "relaxed_in": "r²SCAN", "before_relaxation": {"source": "a calculated one from the Open Quantum Materials Database", "space_group": "P4/mmm", "cell": {"a": 3.815, "c": 12.643}, "sites": [["Ba", "2g", 0, 0, 0.2925], ["Y", "1a", 0, 0, 0], ["Cu", "2h", 0.5, 0.5, 0.1284], ["In", "1d", 0.5, 0.5, 0.5], ["O", "1b", 0, 0, 0.5], ["O", "2h", 0.5, 0.5, 0.3397], ["O", "4i", 0, 0.5, 0.1139]]}}, "values": {"formation_energy_eV_per_atom": -2.197, "energy_above_hull_meV_per_atom": 56, "cohesive_energy_eV_per_atom": 5.14, "band_gap_eV": 0.4, "gap_is_direct": false, "least_direct_gap_eV": 1.18, "density_g_per_cm3": 6.47, "volume_Å3_per_atom": 14.17, "magnetic_order": "antiferromagnetic", "kind_of_order_is_decided_in_this_method": true, "net_moment_μB_per_formula_unit": 0.0, "dimensions_of_bonding": 3, "is_polar": false, "nearest_neighbours_Å": {"Cu–O": 1.91, "In–O": 2.01, "Y–O": 2.39, "Ba–O": 2.62}, "neighbours": {"Ba": "9 O (1 at 2.62, 4 at 2.77 and 4 at 2.97 Å)", "Y": "8 O at 2.39 Å [YO₈ cube]", "Cu": "5 O (4 at 1.91 and 1 at 2.74 Å) [CuO₄ square]", "In": "6 O (2 at 2.01 and 4 at 2.70 Å, the nearest two 180° apart)", "O1": "2 Ba at 2.62 Å and 4 In at 2.70 Å", "O2": "1 In at 2.01 Å, 1 Cu at 2.74 Å and 4 Ba at 2.77 Å", "O3": "2 Cu at 1.91 Å (171° apart), 2 Y at 2.39 Å and 2 Ba at 2.97 Å"}, "shortest_distances_of_other_pairs_Å": {"Y–Cu": 3.13, "Cu–Cu": 3.18, "Ba–Cu": 3.43, "Ba–Y": 3.71, "Ba–In": 3.76, "Ba–Ba": 3.81, "Y–Y": 3.81, "In–In": 3.81}, "lowest_mixture_of_other_formulas": [{"formula": "BaIn2O4", "space_group": "P2_1/m", "share_of_atoms": 0.269, "formation_energy_eV_per_atom": -2.17, "structure_is_from": "OQMD"}, {"formula": "Ba2YCu3O6", "space_group": "P4/mmm", "share_of_atoms": 0.246, "formation_energy_eV_per_atom": -2.131, "structure_is_from": "the Materials Project"}, {"formula": "Ba2YCu4O8", "space_group": "Cmmm", "share_of_atoms": 0.192, "formation_energy_eV_per_atom": -1.899, "structure_is_from": "the Materials Project"}, {"formula": "BaY2CuO5", "space_group": "Pnma", "share_of_atoms": 0.162, "formation_energy_eV_per_atom": -2.987, "structure_is_from": "the Materials Project"}, {"formula": "Ba4YCu3O9", "space_group": "Pm-3n", "share_of_atoms": 0.131, "formation_energy_eV_per_atom": -2.271, "structure_is_from": "the Materials Project"}], "energy_above_that_mixture_meV_per_atom": 56}, "notes_on_the_results": {"notes": ["Through its 9 O, Ba shares faces with 4 Ba, 1 Y and 4 Cu, edges with 4 In, and corners with 5 Ba and 4 Y. Through its 8 O, Y shares faces with 2 Ba, edges with 4 Y and 8 Cu, and corners with 8 Ba. Through its 5 O, Cu shares faces with 4 Ba, edges with 4 Y, and corners with 4 Cu (Cu–O–Cu 171°) and 1 In. Through its 6 O, In shares edges with 8 Ba and 4 In, and corners with 2 Cu and 4 In (In–O–In 180°).", "The formation energy is relative to bcc Ba, hcp Y (ferromagnetic in r²SCAN, unlike the real metal; the moments lower that metal by about 40 meV per Y atom), fcc Cu, tetragonal In and O₂ molecules.", "Without a U, the gap in r²SCAN of a compound with moments on an open d shell can be several times too narrow."]}, "run_times": {"relaxation_and_ground_state": ["The learned potential PET-MAD, first guess at the structure, which DFT may not use (13 atoms): 12 s on 4 vCPUs (AMD EPYC).", "r²SCAN single point, 7 runs (13 atoms): from 11 s (50 k-points, spin-polarised) to 31 s (144 k-points, spin-polarised, light settings) on 4 vCPUs (AMD EPYC), summing to 2.0 min.", "r²SCAN single point, 16 runs (spin-polarised): from 10 s to 31 s (both of those: 26 atoms, 72 k-points, light settings) on 16 vCPUs (AMD EPYC), summing to 4.7 min.", "r²SCAN relaxation, 4 runs (spin-polarised): from 16 s (13 atoms, 196 k-points, 6 steps) to 30 s (26 atoms, 100 k-points, 7 steps) on 16 vCPUs (AMD EPYC), summing to 84 s.", "r²SCAN single point with band energies, 6 runs (26 atoms, 100 k-points, spin-polarised): from 16 s (bands at 7 k-points) to 33 s (bands at 60 k-points) on 16 vCPUs (AMD EPYC), summing to 2.4 min.", "Together these used 2.4 vCPU-hours."]}}